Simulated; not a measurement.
{"material": "amorphous Al₀.₅Y₀.₅O₁.₀₉N₀.₂₇ on 4H-SiC", "family": "amorphous insulators on GaN and silicon carbide", "design": {"channel": "4H-SiC", "host": "Al", "guest": "Y", "share": 0.5, "nitrogen": 0.2}, "what": "one cell of amorphous Al₀.₅Y₀.₅O₁.₀₉N₀.₂₇", "formula": "Al23Y23N12O51", "method": "Quenched from the melt with the learned potential PET-MAD, which also gave the vibrations, and relaxed with its cell in r²SCAN (our DFT code). The gap with vibrations is from one snapshot, so its difference from the gap at rest is noisy. A gap is at Γ. It passes over one filled level for every 20 anions, and up to as many empty ones that are spread over fewer than ten atoms. The optical permittivity is from r²SCAN in VASP.", "check_against_measurements": {"summary": "Barriers for holes were compared with 18 photoemission values from three groups, mostly of simple oxides on GaN. A change of insulator within one group's values was 0.63 eV off, against 1.03 eV for predicting no change, but among the metal oxides alone it was hardly better than predicting no change. Barriers for electrons failed the same check (1.6 eV off, no better than no change), and oxynitrides, the interface's own dipole and the other properties are unchecked.", "properties": {"barrier for holes": {"bar": "missed, with an error in a change of 0.63 eV, where 0.5 was allowed and predicting no change gives 1.03", "least_change_taken_as_resolved": "0.65 eV"}}, "failed": {"barrier for electrons": "an error in a change of 1.63 eV, against a bar of 0.50 and 1.60 for predicting no change"}}, "known_limit": "Against 12 measured cases on GaN and SiC, ten of this method's conduction edges were within about 0.8 eV, as often high as low. MgO's was about 3 eV too low, and that of an oxide of Al and Ti 1.5 eV too high. So a change in the barrier for electrons between insulators was no better than predicting none.", "caveats": ["By our own rule, a cell is partly crystallised if its cations' strongest Bragg peak is over half a perfect crystal's. Glassy ones have 0.15 to 0.4 of it, and some lie between.", "The hybrid's gaps of these glasses can miss those of real films by about 2 eV either way. Silica's is 9.9 eV against a measured 8.9 (Afanas'ev and Stesmans, 2000), and MgO's barriers on GaN are 2.3 eV for holes and 0.1 for electrons, against a measured 1.2 and 2.8 (Supardan and colleagues, 2019)."], "quench_ps": 13.8, "partly_crystallised": false, "density_g_cm3": 3.975, "optical_permittivity_zz": 3.581, "gap_ev": {"r2scan": 2.962, "hse06": 3.783, "dielectric_dependent_pbe0": 4.75, "dielectric_dependent_pbe0_with_vibrations": 4.677}, "cations": {"Al": {"anions_around": 4.087, "median_bond_angstrom": 1.815}, "Y": {"anions_around": 6.043, "median_bond_angstrom": 2.305}}, "largest_force_left_ev_angstrom": 0.039, "structure_from_learned_potential": {"lattice_angstrom": [[11.519, 0.0, 0.0], [0.0, 11.519, 0.0], [0.0, 0.0, 11.519]], "sites_fractional": [["Al", 0.0943, 0.1574, 0.2377], ["Y", 0.4145, 0.5539, 0.8531], ["Al", 0.4046, 0.1583, 0.3148], ["O", 0.3963, 0.4642, 0.0367], ["O", 0.4832, 0.7564, 0.8263], ["O", 0.5736, 0.6076, 0.9766], ["Y", 0.9029, 0.289, 0.3897], ["O", 0.3342, 0.2822, 0.2634], ["O", 0.2159, 0.4921, 0.5586], ["Al", 0.196, 0.3939, 0.6764], ["O", 0.9716, 0.2007, 0.5744], ["O", 0.5895, 0.9387, 0.8997], ["Y", 0.0711, 0.4556, 0.8944], ["O", 0.8054, 0.3263, 0.7616], ["Al", 0.1245, 0.0151, 0.8522], ["Al", 0.2784, 0.6311, 0.5678], ["O", 0.1028, 0.5226, 0.1067], ["O", 0.3372, 0.1037, 0.4449], ["Al", 0.4746, 0.7564, 0.6732], ["Al", 0.7225, 0.4234, 0.6496], ["Y", 0.3214, 0.7791, 0.1059], ["O", 0.9381, 0.6304, 0.1887], ["O", 0.4502, 0.17, 0.0067], ["O", 0.712, 0.6858, 0.2604], ["O", 0.0422, 0.4482, 0.3685], ["O", 0.3931, 0.8817, 0.6369], ["O", 0.4681, 0.1248, 0.7423], ["Al", 0.7078, 0.5896, 0.882], ["O", 0.5692, 0.0226, 0.4898], ["Y", 0.8724, 0.7703, 0.3318], ["O", 0.2525, 0.0949, 0.8761], ["O", 0.7296, 0.7452, 0.8898], ["N", 0.9404, 0.1625, 0.1904], ["O", 0.1542, 0.0159, 0.2038], ["Y", 0.3943, 0.9516, 0.8242], ["Y", 0.348, 0.25, 0.8256], ["Y", 0.2505, 0.3997, 0.134], ["O", 0.8855, 0.6809, 0.5082], ["O", 0.3669, 0.9263, 0.0117], ["O", 0.9224, 0.9122, 0.2021], ["O", 0.7508, 0.0728, 0.7369], ["Y", 0.576, 0.0128, 0.0903], ["O", 0.7748, 0.1577, 0.454], ["Al", 0.0076, 0.1907, 0.0451], ["Y", 0.29, 0.0897, 0.0771], ["N", 0.5925, 0.4477, 0.1772], ["O", 0.0668, 0.6976, 0.3495], ["O", 0.538, 0.2173, 0.3739], ["N", 0.3105, 0.7185, 0.4348], ["Y", 0.6369, 0.2122, 0.784], ["Al", 0.1616, 0.7504, 0.9206], ["O", 0.7836, 0.8914, 0.4726], ["Y", 0.7709, 0.7209, 0.6472], ["Al", 0.0776, 0.5615, 0.2687], ["Al", 0.6541, 0.1055, 0.379], ["N", 0.6949, 0.5577, 0.7299], ["O", 0.9579, 0.3019, 0.9501], ["Al", 0.8295, 0.0429, 0.1767], ["Y", 0.4638, 0.1926, 0.5668], ["O", 0.426, 0.479, 0.4105], ["Al", 0.5851, 0.7832, 0.9425], ["N", 0.178, 0.8675, 0.8224], ["O", 0.2906, 0.671, 0.9527], ["Y", 0.5459, 0.3254, 0.0327], ["Y", 0.7809, 0.9396, 0.8695], ["N", 0.6861, 0.0437, 0.2432], ["N", 0.12, 0.7934, 0.0765], ["O", 0.7819, 0.4047, 0.3071], ["Y", 0.1533, 0.1213, 0.5492], ["Al", 0.8171, 0.3455, 0.916], ["O", 0.7031, 0.2588, 0.9587], ["O", 0.7797, 0.0191, 0.0318], ["Al", 0.9261, 0.3242, 0.6565], ["O", 0.1141, 0.2135, 0.3797], ["O", 0.0425, 0.6444, 0.9149], ["O", 0.6073, 0.3185, 0.6172], ["Al", 0.6333, 0.8824, 0.4752], ["Al", 0.1592, 0.7684, 0.4442], ["Y", 0.773, 0.5224, 0.1703], ["Al", 0.5757, 0.7525, 0.238], ["Al", 0.0525, 0.9321, 0.1213], ["Al", 0.033, 0.6596, 0.0713], ["O", 0.4995, 0.3632, 0.8495], ["O", 0.5701, 0.8173, 0.0961], ["N", 0.0427, 0.4169, 0.7091], ["Y", 0.068, 0.8518, 0.6715], ["Al", 0.3661, 0.6015, 0.3385], ["O", 0.0399, 0.0368, 0.9851], ["N", 0.4432, 0.6611, 0.2126], ["Y", 0.5968, 0.4014, 0.3617], ["N", 0.8473, 0.4129, 0.5495], ["N", 0.2754, 0.2649, 0.6229], ["O", 0.2358, 0.5256, 0.2866], ["O", 0.1353, 0.696, 0.5852], ["Al", 0.4998, 0.5541, 0.1115], ["Y", 0.2422, 0.3703, 0.4131], ["O", 0.3892, 0.6281, 0.6684], ["O", 0.4169, 0.0427, 0.2218], ["O", 0.6014, 0.785, 0.5921], ["Y", 0.8502, 0.044, 0.5887], ["O", 0.252, 0.4275, 0.8219], ["O", 0.5421, 0.8332, 0.3634], ["Y", 0.9997, 0.538, 0.536], ["Y", 0.3822, 0.9119, 0.4509], ["O", 0.8828, 0.8662, 0.7107], ["O", 0.7983, 0.4915, 0.9655], ["O", 0.1523, 0.9153, 0.4934], ["O", 0.0665, 0.0425, 0.7098], ["N", 0.1535, 0.2385, 0.0971]]}, "structure_after_r2scan": {"lattice_angstrom": [[11.608, -0.029, 0.219], [-0.029, 11.423, 0.063], [0.219, 0.063, 11.501]], "sites_fractional": [["Al", 0.093, 0.1571, 0.2389], ["Y", 0.4144, 0.554, 0.8524], ["Al", 0.4061, 0.1611, 0.3151], ["O", 0.3991, 0.4664, 0.0387], ["O", 0.4855, 0.7579, 0.8228], ["O", 0.5746, 0.6095, 0.9713], ["Y", 0.9015, 0.2929, 0.39], ["O", 0.3375, 0.2835, 0.2584], ["O", 0.2123, 0.495, 0.559], ["Al", 0.1961, 0.3949, 0.6782], ["O", 0.9683, 0.1909, 0.5745], ["O", 0.5926, 0.9407, 0.8972], ["Y", 0.0659, 0.4524, 0.8959], ["O", 0.8038, 0.3212, 0.763], ["Al", 0.1335, 0.0153, 0.8588], ["Al", 0.274, 0.6353, 0.5687], ["O", 0.1021, 0.5225, 0.1114], ["O", 0.3375, 0.1085, 0.4475], ["Al", 0.4699, 0.7585, 0.6702], ["Al", 0.7266, 0.4196, 0.6493], ["Y", 0.3144, 0.7738, 0.111], ["O", 0.9373, 0.6287, 0.194], ["O", 0.4556, 0.1637, 0.0082], ["O", 0.7106, 0.6833, 0.2606], ["O", 0.044, 0.4491, 0.372], ["O", 0.392, 0.8853, 0.6347], ["O", 0.4659, 0.1252, 0.7419], ["Al", 0.7094, 0.588, 0.8775], ["O", 0.5673, 0.022, 0.4867], ["Y", 0.8699, 0.7657, 0.3324], ["O", 0.2609, 0.0916, 0.8857], ["O", 0.7313, 0.7457, 0.8781], ["N", 0.9414, 0.1607, 0.1937], ["O", 0.1515, 0.0135, 0.2071], ["Y", 0.3979, 0.9508, 0.8272], ["Y", 0.3452, 0.2515, 0.8258], ["Y", 0.249, 0.4009, 0.1329], ["O", 0.8807, 0.6761, 0.508], ["O", 0.3715, 0.9209, 0.0186], ["O", 0.9194, 0.9111, 0.2029], ["O", 0.7471, 0.0728, 0.7324], ["Y", 0.5793, 0.012, 0.0887], ["O", 0.7699, 0.1597, 0.4488], ["Al", 0.0097, 0.1893, 0.0472], ["Y", 0.2947, 0.0866, 0.0832], ["N", 0.5941, 0.4496, 0.1745], ["O", 0.0672, 0.7009, 0.3505], ["O", 0.5373, 0.2209, 0.3715], ["N", 0.3062, 0.7227, 0.432], ["Y", 0.632, 0.209, 0.7874], ["Al", 0.1649, 0.7487, 0.923], ["O", 0.7784, 0.8879, 0.4679], ["Y", 0.7672, 0.7259, 0.6467], ["Al", 0.079, 0.5638, 0.2718], ["Al", 0.6518, 0.1084, 0.3753], ["N", 0.6985, 0.5554, 0.7264], ["O", 0.9531, 0.2984, 0.9542], ["Al", 0.8292, 0.0422, 0.1749], ["Y", 0.4647, 0.1946, 0.5673], ["O", 0.4208, 0.4804, 0.4095], ["Al", 0.5873, 0.7831, 0.9373], ["N", 0.1843, 0.8675, 0.8256], ["O", 0.291, 0.6684, 0.9562], ["Y", 0.5416, 0.3245, 0.0351], ["Y", 0.784, 0.9426, 0.8655], ["N", 0.6846, 0.0444, 0.2403], ["N", 0.1183, 0.7924, 0.0782], ["O", 0.7794, 0.4071, 0.3083], ["Y", 0.1539, 0.123, 0.5501], ["Al", 0.8147, 0.3406, 0.9162], ["O", 0.6978, 0.2562, 0.961], ["O", 0.7866, 0.0196, 0.0285], ["Al", 0.9273, 0.3163, 0.6582], ["O", 0.1162, 0.2156, 0.3777], ["O", 0.0441, 0.6435, 0.9181], ["O", 0.6099, 0.3167, 0.6191], ["Al", 0.6293, 0.8802, 0.47], ["Al", 0.1554, 0.7726, 0.4454], ["Y", 0.7737, 0.5221, 0.1668], ["Al", 0.5779, 0.7527, 0.2343], ["Al", 0.0518, 0.9321, 0.1234], ["Al", 0.0323, 0.6583, 0.0743], ["O", 0.4956, 0.3621, 0.8513], ["O", 0.5838, 0.816, 0.0917], ["N", 0.0421, 0.4083, 0.7124], ["Y", 0.073, 0.8589, 0.6776], ["Al", 0.3645, 0.6043, 0.3373], ["O", 0.044, 0.0359, 0.9898], ["N", 0.4451, 0.6632, 0.2101], ["Y", 0.594, 0.4071, 0.3593], ["N", 0.8538, 0.4069, 0.5508], ["N", 0.278, 0.2679, 0.6233], ["O", 0.2367, 0.5299, 0.2845], ["O", 0.1312, 0.6994, 0.5882], ["Al", 0.5023, 0.5561, 0.1091], ["Y", 0.243, 0.3727, 0.4131], ["O", 0.3822, 0.6313, 0.6684], ["O", 0.4164, 0.0387, 0.2292], ["O", 0.5983, 0.781, 0.5877], ["Y", 0.841, 0.0417, 0.5781], ["O", 0.2489, 0.4292, 0.8229], ["O", 0.5404, 0.8318, 0.3604], ["Y", 0.9987, 0.5375, 0.5398], ["Y", 0.3822, 0.9159, 0.4456], ["O", 0.8858, 0.873, 0.7025], ["O", 0.799, 0.4904, 0.9609], ["O", 0.1487, 0.9201, 0.4947], ["O", 0.0839, 0.0493, 0.7187], ["N", 0.1547, 0.2382, 0.0948]]}, "run_times": ["r²SCAN and HSE06 on the channel's crystal in our DFT code (8 atoms): 8 s on 16 vCPUs (Intel Xeon).", "melt, quench and vibrations of the glass with PET-MAD, 6 runs (109 atoms): 2,263 to 2,664 s each on 4 vCPUs (AMD EPYC).", "r²SCAN relaxation of the glass in our DFT code, 6 runs (109 atoms): 154 to 628 s each on 16 vCPUs (AMD EPYC, Intel Xeon).", "levels of the glass in our DFT code, once with HSE06 and twice with dielectric-dependent PBE0, 6 runs (109 atoms): 159 to 283 s each on 16 vCPUs (AMD EPYC).", "melt and quench of the insulator on the channel with PET-MAD, 10 runs (283 atoms): 1,010 to 1,632 s each on 16 vCPUs (AMD EPYC, Intel Xeon).", "r²SCAN relaxation of the stack in our DFT code, 10 runs (379 atoms): 180 to 387 s each on 16 vCPUs (AMD EPYC, Intel Xeon)."]}